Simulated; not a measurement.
{"formula": "WIr2Zn2", "space_group": "Cmmm", "property": "plasma frequency and Fermi velocity", "method": {"name": "r²SCAN", "program": "The DFT code and BoltzTraP2 26.3.1", "known_error": "In our tests on 28 metals, its plasma frequencies missed the measured ones by 13% in the median and were mostly too high, most of all in the magnets Fe and FeSn, at 1.7 and 2.6 times the measured."}, "notes": ["BoltzTraP2 interpolated the bands from 507 irreducible k-points. The sums over the Fermi surface are at 300 K, without spin–orbit coupling. The plasma frequency is Drude's, unscreened. All electrons are taken to have one mean free path λ, which isn't calculated. Correlations that make electrons heavier are left out."], "structure": {"cell": {"a": 2.802, "b": 18.719, "c": 2.836}, "sites": [["W", "2a", 0, 0, 0], ["Ir", "4j", 0, 0.4028, 0.5], ["Zn", "4i", 0, 0.1903, 0]], "relaxed_in": "r²SCAN", "starting_structure": "a calculated one from the Alexandria database"}, "values": {"plasma_frequency_eV": 6.05, "rms_fermi_velocity_1e5_m_per_s": 7.34, "resistivity_times_mean_free_path_1e-16_ohm_m2": 10.3, "lowest_plasma_frequency_eV": 5.13, "highest_plasma_frequency_eV": 6.5, "resistivity_times_mean_free_path_along_best_axis_1e-16_ohm_m2": 8.77, "resistivity_times_mean_free_path_along_worst_axis_1e-16_ohm_m2": 15.7}, "ground_state": {"method": "r²SCAN", "program": "dft", "energy_above_hull_meV_per_atom": 61, "magnetic_order": "none"}, "notes_on_the_results": {"notes": ["The plasma frequency is 6.50 eV along c, 6.43 along a and 5.13 along b, with a root mean square of 6.05. On their own k-mesh, these sums have 0.39 states per eV and atom at the Fermi level.", "The resistivity times λ is 8.77 × 10⁻¹⁶ Ω m² along c, 8.85 along a and 15.7 along b, with a harmonic mean of 10.3."]}, "run_times": {"this_property": ["r²SCAN single point with band energies, 3 runs (5 atoms, 630 k-points): from 14 s (bands at 189 k-points) to 16 s (bands at 507 k-points) on 4 vCPUs (AMD EPYC), summing to 45 s.", "BoltzTraP2, band interpolation and Boltzmann transport, 2 runs (5 atoms, 6 bands): 14 s (507 irreducible k-points) and 15 s (189 irreducible k-points) on 4 vCPUs (AMD EPYC).", "Together these used 4.9 vCPU-minutes."]}}